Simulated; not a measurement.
{"formula": "Pd5AlP", "space_group": "P4/mmm", "property": "band gap", "method": {"name": "HSE06, without phonons or spin–orbit coupling", "program": "dft", "known_error": "In our tests HSE06 closed several narrow gaps, of up to 0.3 eV, and an optical one of 0.75 eV. A zero can also be false where the real crystal has a lower symmetry."}, "structure": {"cell": {"a": 3.896, "c": 6.759}, "sites": [["Pd", "1a", 0, 0, 0], ["Pd", "4i", 0, 0.5, 0.289], ["Al", "1c", 0.5, 0.5, 0], ["P", "1b", 0, 0, 0.5]], "relaxed_in": "r²SCAN", "starting_structure": "a calculated one, made by putting other elements into a structure from the Materials Project or the Crystallography Open Database and relaxing it with the learned potential PET-OMat"}, "values": {"band_gap_eV": 0.0}, "ground_state": {"method": "r²SCAN", "program": "dft", "energy_above_hull_meV_per_atom": 0, "band_gap_eV": 0.0, "magnetic_order": "none"}, "run_times": {"this_property": ["HSE06 single point with band energies (7 atoms, 144 k-points, bands at 5 k-points): 17 s on 16 vCPUs (AMD EPYC)."]}}